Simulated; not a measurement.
{"formula": "Hf2VAl", "space_group": "P4/mmm", "property": "relaxed structure and formation energy", "method": {"name": "r²SCAN", "program": "dft", "known_error": "On magnetic metals in our tests, it missed measured formation enthalpies by 0.08 eV per atom and volumes by 2% on average. Its competing phases and elements may have used any of our builds. Put on one zero, their energies agreed within 0.13 meV per atom in nine of ten, but about one magnetic run in fifty ended in another state."}, "notes": ["A learned potential took the relaxation's first steps, and DFT finished it. No distortion of lower symmetry was looked for, except any that an order of spins or orbitals brings, so the crystal may be unstable against one.", "The values with spin–orbit coupling rest on a further run, with no atom moved and the spins started along c. All the others leave it out.", "The hull is built from a list of measured and predicted phases of these elements, in the same method. Most of those were relaxed by a learned potential and then loosely by DFT, which in a few left the potential's cell as it was.", "In our tests the cohesive energies of 22 transition metals missed by 0.4 eV per atom on average, and a compound carries its elements' errors in proportion.", "The states at the Fermi level are averaged over about 0.1 eV.", "The formation energy is relative to hcp Hf, bcc V and fcc Al.", "Our list of phases has no other structure of this formula, so none was compared.", "r²SCAN can give a metal moments that are too large, or that the real one lacks, and can choose the wrong order."], "structure": {"cell": {"a": 3.378, "c": 6.508}, "sites": [["Hf", "2g", 0, 0, 0.2425], ["V", "1c", 0.5, 0.5, 0], ["Al", "1d", 0.5, 0.5, 0.5]], "relaxed_in": "r²SCAN", "before_relaxation": {"source": "a calculated one from the Alexandria database", "space_group": "P4/mmm", "cell": {"a": 3.373, "c": 6.5}, "sites": [["Hf", "2g", 0, 0, 0.2375], ["V", "1c", 0.5, 0.5, 0], ["Al", "1d", 0.5, 0.5, 0.5]]}}, "values": {"formation_energy_eV_per_atom": -0.241, "energy_above_hull_meV_per_atom": 25, "cohesive_energy_eV_per_atom": 5.49, "band_gap_eV": 0.0, "states_at_fermi_level_per_eV_per_atom": 0.46, "unenhanced_sommerfeld_coefficient_mJ_per_K2_per_mol_of_atoms": 1.09, "density_g_per_cm3": 9.72, "volume_Å3_per_atom": 18.57, "magnetic_order": "ferromagnetic", "kind_of_order_is_decided_in_this_method": true, "net_moment_μB_per_formula_unit": 1.84, "formation_energy_with_spin_orbit_eV_per_atom": -0.246, "band_gap_with_spin_orbit_eV": 0.0, "states_at_fermi_level_with_spin_orbit_per_eV_per_atom": 0.49, "dimensions_of_bonding": 3, "is_polar": false, "nearest_neighbours_Å": {"Hf–V": 2.86, "Hf–Al": 2.92}, "neighbours": {"Hf": "4 V at 2.86 Å, 4 Al at 2.92 Å and 6 Hf (1 at 3.16, 1 at 3.35 and 4 at 3.38 Å)", "V": "8 Hf at 2.86 Å and 2 Al at 3.25 Å", "Al": "8 Hf at 2.92 Å and 2 V at 3.25 Å"}, "shortest_distances_of_other_pairs_Å": {"V–V": 3.38, "Al–Al": 3.38}, "lowest_mixture_of_other_formulas": [{"formula": "Hf4Al3", "space_group": "P6/mmm", "share_of_atoms": 0.389, "formation_energy_eV_per_atom": -0.446, "structure_is_from": "the Materials Project"}, {"formula": "V3Al", "space_group": "Fm-3m", "share_of_atoms": 0.333, "formation_energy_eV_per_atom": -0.278, "structure_is_from": "our own calculations"}, {"formula": "Hf", "share_of_atoms": 0.278}], "energy_above_that_mixture_meV_per_atom": 25}, "run_times": {"relaxation_and_ground_state": ["The learned potential PET-OMat, first guess at the structure, which DFT may not use (4 atoms): 7 s on 4 vCPUs (AMD EPYC).", "r²SCAN single point, 9 runs: from 7 s (4 atoms, 128 k-points, spin-polarised) to 32 s (8 atoms, 288 k-points, spin-polarised, light settings) on 4 vCPUs (Intel Xeon), summing to 2.4 min.", "r²SCAN single point, 2 runs (spin-polarised): 10 s (16 atoms, 160 k-points, light settings) and 20 s (8 atoms, 1,452 k-points) on 16 vCPUs.", "r²SCAN relaxation (4 atoms, 512 k-points, spin-polarised, 5 steps): 29 s on 4 vCPUs (Intel Xeon).", "r²SCAN relaxation, 3 runs (spin-polarised): from 6 s (8 atoms, 256 k-points, 4 steps) to 29 s (4 atoms, 2,744 k-points, 5 steps) on 16 vCPUs, summing to 47 s.", "r²SCAN single point with band energies (4 atoms, 2,904 k-points, bands at 269 k-points, spin-polarised): 6 s on 16 vCPUs (AMD EPYC).", "r²SCAN single point with density of states (4 atoms, 1,728 k-points, spin-polarised): 34 s on 4 vCPUs (Intel Xeon).", "r²SCAN+SOC single point with density of states (4 atoms, 1,728 k-points): 13 s on 16 vCPUs (AMD EPYC).", "Together these used 40 vCPU-minutes."]}}